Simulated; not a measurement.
{"formula": "C20H14N2O2", "space_group": "P2_1/c", "property": "spin–orbit splittings at the band edges", "method": {"name": "r²SCAN with spin–orbit coupling", "program": "dft", "known_error": "In our tests on 11 semiconductors with no atom heavier than tellurium, r²SCAN's split-off energies were typically 5% under the measured ones (in Carrier and Wei, arXiv:cond-mat/0403409), while its gaps are usually too narrow, and its spin splittings have had only one test against measurement (Sakano et al., arXiv:1205.3005)."}, "notes": ["The bands, and so the gap, were made self-consistent with spin–orbit coupling, with no atom moved.", "The crystal has an inversion, which with time reversal keeps every level twofold, so no band's spins are split.", "Coordinates of k are in the reciprocal axes of the conventional cell."], "caution": "The crystal's structure or ground state is in some doubt; see the notes after the results.", "structure": {"cell": {"a": 10.744, "b": 4.233, "c": 16.043, "beta": 95.71}, "sites": [["C", "4e", 0.0516, 0.0586, 0.0217], ["C", "4e", 0.144, 0.2541, 0.4841], ["C", "4e", 0.1891, 0.5545, 0.782], ["C", "4e", 0.2112, 0.4939, 0.8695], ["C", "4e", 0.2506, 0.1427, 0.5351], ["C", "4e", 0.2703, 0.7591, 0.2428], ["C", "4e", 0.3191, 0.6244, 0.9156], ["C", "4e", 0.3362, 0.5463, 0.0016], ["C", "4e", 0.3758, 0.6277, 0.2894], ["C", "4e", 0.4009, 0.6845, 0.3739], ["H", "4e", 0.067, 0.0179, 0.0887], ["H", "4e", 0.0476, 0.2112, 0.278], ["H", "4e", 0.262, 0.2105, 0.6007], ["H", "4e", 0.2515, 0.7147, 0.1762], ["H", "4e", 0.4175, 0.6348, 0.0401], ["H", "4e", 0.4381, 0.0213, 0.7574], ["H", "4e", 0.4829, 0.5839, 0.409], ["O", "4e", 0.0877, 0.075, 0.239], ["N", "4e", 0.1266, 0.1877, 0.4029]], "relaxed_in": "r²SCAN+rVV10", "starting_structure": "a measured one from the Crystallography Open Database"}, "values": {"r²SCAN_gap_without_the_coupling_eV": 1.65, "r²SCAN_gap_with_the_coupling_eV": 1.65, "valence_top_at": "near k = (0.17, 0.5, −0.33)", "conduction_bottom_at": "zone-boundary point k = (0.5, 0, 0)", "valence_spin_splitting_meV": 0, "valence_spin_splitting_coefficient_α_eV_Å": 0, "conduction_spin_splitting_meV": 0, "conduction_spin_splitting_coefficient_α_eV_Å": 0}, "ground_state": {"method": "r²SCAN+rVV10", "program": "dft", "energy_above_hull_meV_per_atom": 203, "magnetic_order": "none"}, "notes_on_the_results": {"notes": ["Without the coupling, neither edge is a threefold level that lies clear of the other bands, so no split-off energy is given.", "The remaining notes are on the crystal's structure and ground state.", "Its volume ends 6% smaller and its cell's b ends 9% shorter than in the measured structure from which it began. The calculation leaves out thermal and zero-point expansion.", "In our tests on crystals of molecules, so narrow a gap in r²SCAN+rVV10 was typically 25 to 40% narrower than HSE06's, which may itself be too narrow."]}, "run_times": {"this_property": ["r²SCAN single point, 2 runs (76 atoms): 6 s (16 k-points) and 26 s (60 k-points) on 16 vCPUs.", "r²SCAN single point with band energies, 3 runs (76 atoms, 16 k-points): from 13 s (bands at 43 k-points) to 34 s (bands at 37 k-points) on 16 vCPUs, summing to 67 s.", "r²SCAN+SOC single point with band energies (76 atoms, 16 k-points, with a search for the band edges over many further k-points): 32 s on 16 vCPUs (AMD EPYC).", "Together these used 35 vCPU-minutes."]}}